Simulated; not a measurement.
{"formula": "KAgBiCl5", "space_group": "C2/c", "property": "refractive index and optical absorption", "method": {"name": "r²SCAN with spin–orbit coupling, by independent particles, with the shift that would give HSE06's gap without the coupling, and without excitons, local fields or phonons", "program": "dft", "known_error": "In our tests it missed 15 measured gaps of compounds of Tl, Pb or Bi by 0.4 eV on average, mostly too low, and eight refractive indices were 4% too high."}, "notes": ["Each transition is smeared by 0.1 eV, which limits how well an onset is placed.", "The remaining notes are on the crystal's structure and ground state.", "r²SCAN+rVV10 puts Cu's and Ag's filled d levels too high, so such a compound's gap is typically 1 to 2 eV too narrow, and can close.", "With spin–orbit coupling a gap in r²SCAN+rVV10 is usually too narrow, so it needn't be nearer the real one than the gap without."], "values": {"refractive_index_at_long_wavelengths": 1.95, "electronic_permittivity": 3.8, "refractive_index_at_589_nm": 2.05, "refractive_index_at_589_nm_by_polarisation": {"at 15° from c": 2.0, "at 32° from a": 2.07, "along b": 2.08}, "birefringence_at_long_wavelengths": 0.056, "birefringence_at_589_nm": 0.074, "abbe_number": 11, "onset_of_direct_absorption_at_1_per_μm_eV": 3.01, "onset_above_band_gap_eV": 0.03, "onset_of_direct_absorption_at_10_per_μm_eV": 3.37, "direct_absorption_at_589_nm_per_μm": 0, "efficiency_of_an_ideal_solar_cell_0.5_μm_thick_by_direct_absorption_percent": 4.3}, "structure": {"cell": {"a": 8.41, "b": 12.193, "c": 9.644, "beta": 107.45}, "sites": [["K", "4e", 0, 0.3692, 0.25], ["Ag", "4e", 0, 0.6707, 0.25], ["Bi", "4a", 0, 0, 0], ["Cl", "4e", 0, 0.1047, 0.25], ["Cl", "8f", 0.1339, 0.1916, 0.6177], ["Cl", "8f", 0.1817, 0.4341, 0.9706]], "relaxed_in": "r²SCAN+rVV10", "starting_structure": "a calculated one from the Alexandria database"}, "ground_state": {"method": "r²SCAN+rVV10", "program": "dft", "energy_above_hull_meV_per_atom": 54, "magnetic_order": "none"}, "notes_on_the_results": {"notes": ["Every transition is moved up by 0.73 eV, which without the coupling would make the least direct gap 3.92 eV, as in HSE06. The coupling narrows r²SCAN's least direct gap by 0.91 eV, to 2.28 eV, which the shift makes 3.01 eV. It narrows r²SCAN's band gap by 0.91 eV, and the same change turns the 3.89 eV in HSE06 into 2.98 eV.", "The polarisations' onsets lie close together: their spread, from where one reaches 1 per μm to where all do, is 0.02 eV.", "Up to 10 eV, the mean ε₂, smoothed by 0.1 eV, has peaks of 2.6 at 3.8 eV, 3.9 at 5.4 eV, 2.8 at 7.1 eV and 2.6 at 8.1 eV.", "Sunlight (AM1.5G) offers 2.0 mA/cm² above the band gap of 2.98 eV, of which a film 500 nm thick on a mirror, with no reflection at its front, absorbs 1.7. With only the radiative loss of a perfect absorber with that gap, a film's efficiency would be 4.3%.", "Without the coupling, by the same functional and shift, absorption would reach 1 per μm at 4.03 eV, which is 0.14 eV above its band gap of 3.89 eV; the spread between polarisations would be 0.21 eV; the index at 589 nm would be 1.97; the Abbe number would be 19.1; a film's efficiency would be 0.0%."]}, "run_times": {"this_property": ["r²SCAN single point (16 atoms, 3×3×3 k-mesh): 16 s on 4 vCPUs (Intel Xeon).", "r²SCAN single point (16 atoms, 100 k-points): 18 s on 16 vCPUs (Intel Xeon).", "r²SCAN single point with band energies, 3 runs (16 atoms, 3×3×3 k-mesh): from 10 s (bands at 27 k-points) to 21 s (bands at 42 k-points) on 16 vCPUs (Intel Xeon), summing to 52 s.", "HSE06 single point with band energies (16 atoms, 12 k-points, bands at 7 k-points): 37 s on 16 vCPUs (Intel Xeon).", "r²SCAN+SOC single point with band energies (16 atoms, 3×3×3 k-mesh, with a search for the band edges over many further k-points): 51 s on 16 vCPUs (Intel Xeon).", "r²SCAN+SOC single point with independent-particle optics (16 atoms, 63 k-points, 504-point k-mesh for the optics, 322 bands): 24 min on 16 vCPUs (Intel Xeon).", "r²SCAN single point with independent-particle optics (16 atoms, 63 k-points, 504-point k-mesh for the optics, 161 bands): 87 s on 16 vCPUs (Intel Xeon).", "r²SCAN single point with independent-particle optics (16 atoms, 45 k-points, 161 bands, k·p interpolation between the k-points): 2.4 min on 4 vCPUs (Intel Xeon).", "Together these used 7.6 vCPU-hours."]}}